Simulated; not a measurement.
{"formula": "GaSb", "space_group": "F-43m", "property": "the elastic constants, and the bulk, shear and Young's moduli", "method": {"name": "small strains, starting from the crystal as relaxed in BLYP", "program": "our DFT code", "run_in": "BLYP", "as_run": ["Our DFT code strained the relaxed crystal, in BLYP."], "in_general": "The cell is strained slightly along each independent direction, its atoms are relaxed, and the elastic constants are read from the stresses, in the ground state's own method and magnetic order. The moduli are Hill's means for a dense polycrystal at 0 K. They say how a perfect crystal gives at first, and nothing of when it yields or breaks. Our DFT code, VASP or ABINIT gives the forces and stresses, and our own scripts fit the constants to them. Outside our DFT code they also relax the atoms, and they correct VASP's stress for its cutoff."}, "notes": ["Our DFT code strained the relaxed crystal, in BLYP."], "values": {"bulk_modulus_in_GPa": 36, "shear_modulus_in_GPa": 27, "Young's_modulus_in_GPa": 64}, "structure": {"cell": {"a": 6.353}, "sites": [["Ga", "4a", 0, 0, 0], ["Sb", "4c", 0.25, 0.25, 0.25]], "relaxed_in": "BLYP", "starting_structure": "a calculated one from the Materials Project"}, "notes_on_the_results": {"notes": ["Elastic constants in GPa (atoms relaxed under strains of about 2%): C₁₁ = 61.1, C₁₂ = 22.7, C₄₄ = 32.9.", "A polycrystal, by Hill's mean: bulk modulus 35.5 GPa, shear modulus 26.5 GPa, Young's modulus 63.7 GPa, Poisson's ratio 0.20."]}, "run_times": {"this_calculation": ["Our DFT code, BLYP relaxation in a fixed cell for the elastic constants, 2 runs (2 atoms, 18×18×18 k-mesh, 3 steps): 16 to 21 s each on 16 vCPUs (Intel Xeon)."]}}